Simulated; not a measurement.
{"formula": "BaAgTeF", "space_group": "P4/nmm", "property": "point defect", "of": {"defect": "Ba on Ag's site"}, "method": {"name": "HSE06 supercell at one k-point, with the atoms held where r²SCAN+rVV10 left them after a search in PBEsol, and corrected for its size", "program": "VASP 6.6.1, with our DFT code for the band gap and the permittivities, and pydefect 0.10.1 for the correction"}, "notes": ["Charges from +1 to −3 were calculated, in a supercell of 48 atoms whose images lie 10.1 Å apart. There, at one mean-value k-point, away from Γ, VASP relaxed 19 defect structures with PBEsol, and then, with r²SCAN+rVV10, the best at each charge that the defect held. A relaxation stops, often at its first step in the second functional, once it is predicted to gain under 4 meV more in the first or 8 meV in the second, and that gain is counted. One that runs out of steps may have up to 50 meV left. The size correction (after Kumagai and Oba) uses a static permittivity of 12.3 to 13.2 by axis.", "This Ba has its usual valence at a charge of +1, so at −1 the last electrons may be trapped on the host's atoms beside it. Only the nearest neighbours are listed, so longer bonds may be left out.", "The remaining notes are on the crystal's structure and ground state.", "r²SCAN+rVV10 puts Cu's and Ag's filled d levels too high, so such a compound's gap is typically 0.6 to 1.1 eV too narrow, and can close.", "With spin–orbit coupling a gap in r²SCAN+rVV10 is usually too narrow, so it needn't be nearer the real one than the gap without."], "caution": "Some of these results are doubtful; see the notes after them.", "structure": {"origin_choice": 2, "cell": {"a": 4.529, "c": 9.544}, "sites": [["Ag", "2a", 0.75, 0.25, 0], ["Ba", "2c", 0.25, 0.25, 0.3538], ["Te", "2c", 0.25, 0.25, 0.8129], ["F", "2b", 0.75, 0.25, 0.5]], "relaxed_in": "r²SCAN+rVV10", "starting_structure": "a calculated one from the Materials Project"}, "values": {"host_band_gap_eV": 2.52, "stable_charges": null, "transition_levels": [{"charges": "+1/-1", "above_valence_band_eV": null, "below_conduction_band_eV": null}]}, "ground_state": {"method": "r²SCAN+rVV10", "program": "our DFT code", "energy_above_hull_meV_per_atom": 0, "magnetic_order": "none"}, "notes_on_the_results": {"notes": ["VASP then ran HSE06 on four of the defect's structures and on the perfect cell, with the atoms held. Those are the states that were stable in r²SCAN or might become so, and the hybrid hasn't tested any other charge. The valence-band top is the perfect cell's highest level, moved by r²SCAN's step from its k-point to the true top, and the gap of 2.5 eV is HSE06's by our DFT code. These values leave out spin–orbit coupling, which narrows the ground state's gap by 0.20 eV.", "As the Fermi level rises through the gap, the defect's charge seems to go from +1 to −1. (+1/−1) isn't settled: at a charge of 0, the search for a trapped electron found only one that has at most a quarter of its orbital on any one atom, and whose depth this method can't give. Such a carrier can still be a small polaron that one atom shares with its neighbours. By r²SCAN or r²SCAN+rVV10, with the self-interaction taken out, most that we examined had over two thirds of their orbital on seven atoms. Whatever that state's energy, the charges +1 and −1 cross 2.13 eV above the valence-band top and 0.38 eV below the conduction-band bottom, so the donor level is at least that deep. The charge of −1 may not be stable at all, since the state at a charge of 0 may lie lower.", "Counting from the valence-band top, the study from r²SCAN+rVV10's energies, in the same gap, has (+1/−1) unsettled at 2.04 eV; (−1/−2) at 2.52 eV. Not all of that study's levels are settled.", "At a charge of +1, it has 4 Te at 3.12 to 3.17 Å and 4 Ag at 3.40 to 3.50 Å, where Ag had 4 Te at 2.88 Å and 4 Ag at 3.20 Å. At a charge of −1, it has 4 Te at 3.14 to 3.23 Å and 5 Ag at 3.27 to 3.55 Å, where Ag had 4 Te at 2.88 Å and 4 Ag at 3.20 Å, and lies 0.4 Å off the site, and one Ag atom has moved 0.9 Å towards the defect's site.", "HSE06 often makes so wide a gap too narrow, by a few tenths of an eV or, in the widest, by over 2 eV, so levels may lie further from one edge or both than is given, and one just inside the true gap may be missed."], "on_the_method": {"known_error": "This sort of defect wasn't checked systematically, but donors' levels deeper than 0.1 eV were 0.3 eV from measured ones on average, and anion vacancies' 0.5 eV."}}, "run_times": {"this_property": ["Our DFT code, r²SCAN single point, 2 runs (8 atoms): 11 s (75 k-points) and 11 s (192 k-points) on 4 vCPUs (AMD EPYC).", "Our DFT code, r²SCAN single point with band energies, 2 runs (8 atoms, 75 k-points): 9 s (bands at 3 k-points) and 17 s (bands at 58 k-points) on 4 vCPUs (AMD EPYC).", "Our DFT code, HSE06 single point with band energies (8 atoms, 75 k-points, bands at 2 k-points): 44 s on 16 vCPUs (AMD EPYC).", "Our DFT code, r²SCAN single point with band energies (8 atoms, 147 k-points, bands at 4 k-points): 9 s on 4 vCPUs (AMD EPYC).", "Our DFT code, r²SCAN DFPT Γ-point phonons, permittivity and Born charges with their ground state (8 atoms, 72 k-points, further k-points of its own for the field's response): 36 s on 16 vCPUs (AMD EPYC).", "pydefect, finite-size charge corrections, 34 runs: 2 to 3 s each on 4 vCPUs, summing to 77 s.", "Its runs, timed or not, include those on the perfect crystal, and the semilocal search for the defect's structures."]}}